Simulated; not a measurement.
{"reaction": "ZnMe2 + HF → ZnMeF + CH4", "what": "Exchange of Me in dimethylzinc with HF, in the gas", "ligands": {"Me": "methyl"}, "about": "Each species is calculated as one uncharged molecule in vacuum, in its lowest form found, whatever its form in a real solid, liquid or vapour. Molecules are chosen to fill series, and some have never been made.", "series": ["Exchange of X in ZnX2 with HF, in the gas", "Exchange of Me in ZnMe2 with a co-reactant, in the gas"], "method": {"program": "The DFT code, in Gaussian basis sets, with all electrons and scalar relativity (X2C).", "structures": "Shapes, conformers and spins were searched with the learned potential OrbMol-v2. The lowest few of each spin were then relaxed in PBE0-D3(BJ), which also gave the harmonic vibrations. That used x2c-TZVPPall on C and H, and the energies' basis on other atoms.", "energies": "Single points on those structures, each with a search for lower electronic states, in x2c-TZVPPall (quadruple zeta from K on) with added diffuse functions, and with no counterpoise correction. Open shells are unrestricted, and so is a singlet where that lowers it. Each species has the spin that is lowest in ωB97M-V, which is the main method. ωB97M(2) is a double hybrid.", "CCSD(T)": "On restricted Hartree–Fock orbitals, in x2c-TZVPPall, plus MP2's change on going to x2c-QZVPPall with added diffuse functions. Hf to Hg instead have cc-pwCVTZ-PP and cc-pwCVQZ-PP, with core potentials. The valence is correlated, with any shells just under it, and the rest is frozen. It isn't extrapolated to a complete basis.", "thermal_terms": "An ideal gas at 1 bar, of rigid rotors with PBE0-D3(BJ)'s unscaled harmonic vibrations. The entropy of modes under about 100 cm⁻¹ is damped by Grimme's formula. Only one conformer counts, so entropies and free energies of floppy molecules are rough. All the methods share these terms, and the spin–orbit shift.", "charges_and_bond_orders": "Intrinsic charges and spin populations come from the DFT code's own form of intrinsic atomic orbitals, and bond orders are Wiberg–Mayer indices in similar orbitals.", "spin_orbit_coupling": "Only degenerate radicals' first-order lowering is counted, from their PBE0 orbitals, or for a free atom from the DFT code's built-in PBE atom."}, "check_against_measurements": "This reaction counts as unchecked, as the check had too few cases like it. On 30 measured exchange enthalpies (nearly all the mean, per ligand, of replacing all of a centre's halides, methyls or hydrides with HF or water), ωB97M-V is off by a mean of 5 kJ/mol (11%), and passes the marks that were set beforehand.", "check_of_the_search": "Of 139 random reactions that were searched again, with 2.5 times the effort and other random starts, 0 of 263 species and 2 of 32 saddles came out over 4 kJ/mol lower. The largest fall in a barrier was 41 kJ/mol (13%). The reaction enthalpies moved by a mean of 0.1 kJ/mol (0.04%). That leaves out 1 whose repeat hadn't ended.", "products_less_reactants": {"enthalpy_at_298_K_kJ_per_mol": {"ωB97M-V": -102.4, "PBE0-D3(BJ)": -98.6, "r²SCAN-D4": -109.1, "ωB97M(2)": -102.4, "CCSD(T)": -95.7}, "agreement": "The 5 values agree on its sign. They span 13 kJ/mol, or 13% of ωB97M-V's.", "its_parts_kJ_per_mol": {"ωB97M-V electronic energy": -106.9, "spin–orbit shift": 0.0, "PBE0-D3(BJ) zero-point energy": 6.7, "heating to 298 K": -2.2}, "PBE0-D3(BJ)_entropy_at_298_K_J_per_mol_K": -13, "ωB97M-V_Gibbs_energy_at_1_bar_kJ_per_mol": {"298 K": -98, "500 K": -96, "700 K": -93}, "D3(BJ)_dispersion's_part_of_PBE0's_value_kJ_per_mol": 2.2}, "barrier": {"path": "One step, in the reactant's spin, in which one molecule of the co-reactant binds to the centre, and passes a hydrogen to the leaving ligand's donor atom. No other mechanism was searched, and one may be faster. Any complex of the two reactants isn't calculated here. Where a Lewis acid meets a base such as NH3 or H2O, the barrier from their complex can be higher by 100 kJ/mol or more.", "search": "It's the lowest found in 16 tries with the learned potential OrbMol-v2, refined in PBE0-D3(BJ). It was followed downhill to both sides in PBE0-D3(BJ) too.", "check_against_measurements": "This kind of step is unchecked, as the check had no such case. A check on 9 measured activation energies (of β-hydride elimination from alkyls of B, Al and Ga, and of the decay of SiH4, Si2H6 and GeH4) missed its marks, as only 5 gave a saddle in PBE0. With ωB97M-V added for such saddles, 9 of the same cases give one, and ωB97M-V is off by a mean of 10 kJ/mol (6.3%), and most on Si2H6, whose saddle lies under its products. Its changes between like molecules are 83% off, and too few are clear for a verdict.", "from_the_separate_reactants_to_the_saddle_without_tunnelling": {"enthalpy_at_298_K_kJ_per_mol": {"ωB97M-V": 35.5, "PBE0-D3(BJ)": 28.8, "r²SCAN-D4": 18.2, "ωB97M(2)": 39.9, "CCSD(T)": 38.7}, "agreement": "The 5 values agree on its sign. They span 22 kJ/mol, or 61% of ωB97M-V's.", "its_parts_kJ_per_mol": {"ωB97M-V electronic energy": 42.2, "spin–orbit shift": 0.0, "PBE0-D3(BJ) zero-point energy": -2.0, "heating to 298 K": -4.7}, "PBE0-D3(BJ)_entropy_at_298_K_J_per_mol_K": -121, "ωB97M-V_Gibbs_energy_at_1_bar_kJ_per_mol": {"298 K": 71, "500 K": 97, "700 K": 122}, "D3(BJ)_dispersion's_part_of_PBE0's_value_kJ_per_mol": -3.8}, "saddle_in_PBE0-D3(BJ)": {"imaginary_wavenumber_cm⁻¹": 1016, "breaking": [{"bond": "F–H", "length_Å": 1.174, "order": 0.35}, {"bond": "Zn–C", "length_Å": 2.116, "order": 0.21}], "forming": [{"bond": "C–H", "length_Å": 1.402, "order": 0.48}, {"bond": "Zn–F", "length_Å": 2.07, "order": 0.11}], "moving_hydrogen's_intrinsic_charge_e": 0.32, "centre's_intrinsic_charge_e": 1.31, "atoms_Å": "Zn 0.000 0.000 0.000; C 0.420 0.523 -2.007; H 1.507 0.579 -1.914; H 0.145 -0.432 -2.459; H 0.147 1.287 -2.743; C 0.215 -1.130 1.538; H -0.753 -1.529 1.844; H 0.886 -1.965 1.336; H 0.621 -0.552 2.370; F -1.118 1.708 -0.341; H -0.453 1.273 -1.205"}}, "rates": {"method": "Transition-state theory for this one path, with no tunnelling or recrossing, for a free precursor molecule in 100 Pa of the co-reactant. It's capped where the step or its reverse would outrun the collisions of hard spheres 5 Å across. Where the two bind by over about 90 kJ/mol, most of the precursor can be held as their complex, and reacts more slowly than this. It's the forward rate alone, in the high-pressure limit, so a small molecule at a reactor's pressure can be far slower, and a surface far faster. The rates aren't checked against measurements, and an error of 10 kJ/mol changes one 8-fold at 300 °C. The methods share their entropies, whose error can be tenfold too, and isn't in the spread.", "200 °C": {"log10_of_the_rate_per_s": {"ωB97M-V": -0.3, "PBE0-D3(BJ)": 0.4, "r²SCAN-D4": 1.6, "ωB97M(2)": -0.8, "CCSD(T)": -0.7}, "spread_across_methods_in_powers_of_ten": 2.4, "in_ωB97M-V": {"set_by": "the saddle", "ΔH_kJ_per_mol": 35, "log10_of_the_prefactor_of_exp(−ΔH/RT)_per_s": 3.5}}, "300 °C": {"log10_of_the_rate_per_s": {"ωB97M-V": 0.4, "PBE0-D3(BJ)": 1.0, "r²SCAN-D4": 2.0, "ωB97M(2)": 0.0, "CCSD(T)": 0.1}, "spread_across_methods_in_powers_of_ten": 2.0, "in_ωB97M-V": {"set_by": "the saddle", "ΔH_kJ_per_mol": 35, "log10_of_the_prefactor_of_exp(−ΔH/RT)_per_s": 3.6}}, "400 °C": {"log10_of_the_rate_per_s": {"ωB97M-V": 1.0, "PBE0-D3(BJ)": 1.5, "r²SCAN-D4": 2.3, "ωB97M(2)": 0.6, "CCSD(T)": 0.7}, "spread_across_methods_in_powers_of_ten": 1.7, "in_ωB97M-V": {"set_by": "the saddle", "ΔH_kJ_per_mol": 35, "log10_of_the_prefactor_of_exp(−ΔH/RT)_per_s": 3.7}}}, "species": [{"species": "ZnMe2", "name": "dimethylzinc", "formula": "C2H6Zn", "spin": "singlet", "starts_relaxed": {"by the learned potential": 16, "by DFT, until clearly higher": 1}, "in_PBE0-D3(BJ)": {"bonds_to_the_centre": [{"ligand": "Me", "count": 2, "distances_Å": {"Zn–C": 1.926}, "bond_order": 0.55, "relaxed_force_constant_N_per_m": 230, "ligand's_intrinsic_charge_e": -0.59}], "angles_degrees": {"C–Zn–C": [180]}, "centre's_charge_e": {"intrinsic": 1.17, "Bader": 0.82}, "dipole_moment_D": 0.0, "highest_filled_level_eV": -7.19, "orbital_gap_eV": 6.86, "zero_point_energy_kJ_per_mol": 184.7, "entropy_at_298_K_J_per_mol_K": 304, "strongest_harmonic_infrared_bands_[cm⁻¹,km/mol]": [[620, 48], [718, 102], [1207, 9], [3038, 32], [3121, 50]], "atoms_Å": "Zn 0.000 0.000 0.000; C 0.203 0.789 -1.746; H 0.843 1.673 -1.708; H 0.653 0.083 -2.448; H -0.763 1.095 -2.156; C -0.202 -0.788 1.746; H -1.200 -0.601 2.151; H -0.056 -1.871 1.712; H 0.525 -0.378 2.451"}}, {"species": "HF", "name": "hydrogen fluoride", "formula": "HF", "smiles": "F", "spin": "singlet"}, {"species": "ZnMeF", "name": "fluoro(methyl)zinc", "formula": "CH3FZn", "spin": "singlet", "starts_relaxed": {"by the learned potential": 24, "by DFT, until clearly higher": 3}, "in_PBE0-D3(BJ)": {"bonds_to_the_centre": [{"ligand": "Me", "count": 1, "distances_Å": {"Zn–C": 1.899}, "bond_order": 0.71, "relaxed_force_constant_N_per_m": 249, "ligand's_intrinsic_charge_e": -0.5}, {"ligand": "F", "count": 1, "distances_Å": {"Zn–F": 1.741}, "bond_order": 0.31, "relaxed_force_constant_N_per_m": 387, "ligand's_intrinsic_charge_e": -0.81}], "angles_degrees": {"C–Zn–F": [180]}, "centre's_charge_e": {"intrinsic": 1.31, "Bader": 1.03}, "dipole_moment_D": 2.79, "highest_filled_level_eV": -8.87, "orbital_gap_eV": 8.11, "zero_point_energy_kJ_per_mol": 98.7, "entropy_at_298_K_J_per_mol_K": 278, "strongest_harmonic_infrared_bands_[cm⁻¹,km/mol]": [[152, 24], [707, 89], [732, 74], [3058, 6], [3149, 8]], "atoms_Å": "Zn 0.000 0.000 0.000; C -0.494 0.942 -1.572; H -1.550 1.215 -1.535; H -0.326 0.323 -2.454; H 0.097 1.853 -1.670; F 0.453 -0.864 1.442"}}, {"species": "CH4", "name": "methane", "formula": "CH4", "smiles": "C", "spin": "singlet"}], "run_times": ["search over shapes, conformers and spins, with the learned potential OrbMol-v2, 4 runs (2 to 9 atoms): 10 to 28 s each on 4 vCPUs (AMD EPYC).", "PBE0-D3(BJ) relaxations and vibrations, in the DFT code, 4 runs (2 to 9 atoms): 4 to 60 s each on 4 vCPUs (AMD EPYC).", "single points in four functionals, with PBE0's charges and bond orders, in the DFT code, 5 runs (2 to 11 atoms): 9 to 42 s each on 4 vCPUs (AMD EPYC).", "CCSD(T) in a triple-zeta basis, and MP2 in a quadruple-zeta one, in the DFT code, 2 runs (6 to 9 atoms): 12 to 18 s each on 8 vCPUs (AMD EPYC).", "CCSD(T) in a triple-zeta basis, and MP2 in a quadruple-zeta one, in the DFT code, 2 runs (2 to 5 atoms): 3 to 5 s each on 4 vCPUs (AMD EPYC).", "search for the saddle point, with the learned potential OrbMol-v2 (11 atoms): 94 s on 4 vCPUs (AMD EPYC).", "PBE0-D3(BJ) saddle search and vibrations, in the DFT code (11 atoms): 98 s on 4 vCPUs (AMD EPYC).", "CCSD(T) in a triple-zeta basis, and MP2 in a quadruple-zeta one, in the DFT code (11 atoms): 26 s on 16 vCPUs (AMD EPYC)."]}